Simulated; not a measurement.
{"formula": "CaGa2Al6", "space_group": "P4/mmm", "property": "electric field gradients and quadrupole couplings", "method": {"name": "r²SCAN", "program": "dft", "known_error": "In our tests on 74 crystals, 83 quadrupole couplings of various elements lay typically 10% from the measured ones, and within 25% four times in five, though small ones can be far off."}, "caution": "Some of these results are doubtful; see the notes after them.", "structure": {"cell": {"a": 4.091, "c": 9.686}, "sites": [["Ca", "1a", 0, 0, 0], ["Ga", "2h", 0.5, 0.5, 0.1281], ["Al", "1b", 0, 0, 0.5], ["Al", "1d", 0.5, 0.5, 0.5], ["Al", "4i", 0, 0.5, 0.2962]], "relaxed_in": "r²SCAN", "starting_structure": "a calculated one from the Alexandria database"}, "values": {"sites": null}, "ground_state": {"method": "r²SCAN", "program": "dft", "energy_above_hull_meV_per_atom": 48, "magnetic_order": "none"}, "notes_on_the_results": {"notes": ["The gradients are for atoms at rest. Vzz is the tensor's principal value of largest size, in 10²¹ V/m², and η its asymmetry. C_Q is the size of eQVzz/h, for ²⁷Al, which has spin 5/2 and Q = +146.6 mb (Stone, IAEA, INDC(NDS)-0833, 2021). A site's number counts its element's sites in the structure's order. None is given as a value, since a gradient at Al didn't settle.", "At Al1, Vzz = −0.020 along c and η = 0, so ²⁷Al has C_Q = 0.072 MHz and its highest NQR line at 0.022 MHz. A coarser mesh of k-points changes it by 188%.", "The gradient at Al2 didn't settle, since its Vzz of about +0.06 changes by 0.05 on a coarser mesh of k-points.", "At Al3, Vzz = +1.08 at right angles to c and η = 0.47, so ²⁷Al has C_Q = 3.83 MHz and its highest NQR line at 1.11 MHz.", "By Löwdin's projections, Al1's p orbital along the axis of Vzz holds 0.67 electrons, and the two across it 0.67 each on average; Al3's p orbital along the axis of Vzz holds 0.66 electrons, and the two across it 0.70 each on average. These counts move charge from anions to cations, so they compare only between sites with like neighbours, and to about 0.03 electron. In our tests an imbalance of under 0.2 electron followed the gradient poorly.", "Vzz at other sites: Ca +0.89, Ga −0.40.", "At another element's site that isn't called unsure, a coarser mesh of k-points may change the gradient by up to a quarter, or by 0.04 × 10²¹ V/m² where it is small."]}, "run_times": {"this_property": ["r²SCAN single point with electric field gradients (9 atoms, 2,352 k-points): 10 s on 16 vCPUs (AMD EPYC).", "r²SCAN single point with electric field gradients (9 atoms, 1,152 k-points): 18 s on 4 vCPUs (AMD EPYC).", "r²SCAN single point (9 atoms, 576 k-points): 15 s on 4 vCPUs (AMD EPYC).", "Together these used 4.9 vCPU-minutes."]}}